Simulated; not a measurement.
{"formula": "MnAmOTe2", "space_group": "C2/m", "property": "magnetic ground state among collinear orders", "method": {"name": "r²SCAN", "program": "dft", "known_error": "On compounds of Ce, Yb and the actinides in our tests, it told rightly whether a magnet has a net moment or is an antiferromagnet in 29 of 41, and gave moments to 30 of 43 that have no magnetic order."}, "notes": ["The moments are spins alone, and a site's is that within a sphere whose radius is about 0.4 of its atom's shortest bond.", "A label such as Mn1 counts that element's sites, in the structure's order.", "The values with spin–orbit coupling rest on a further run, with no atom moved and the spins started along c. All the others leave it out.", "The polarisation is averaged over about 0.1 eV.", "Moments that are too large can reverse the polarisation's sign, as they do in iron.", "Nearly all the compounds of Am from which the hull is built are copies of like elements' compounds, so a missing competing phase is likelier than usual.", "A partly filled 5f shell has several states in r²SCAN, and a calculation can end in one that is up to 0.1 eV per atom above the lowest, with another gap and another ranking of the magnetic orders. In our tests, r²SCAN's volumes for metals with moments on americium ran from 4 to 15% too large. In our tests against measurement, r²SCAN bound trivalent americium too weakly, by about 0.8 eV for each Am atom, and tetravalent by 0.4. So it can make americium divalent where it really isn't.", "The moments on americium are the spins alone, without the orbital moment. In trivalent americium, the usual kind, the orbital moment cancels the spin, so americium may really have no moment.", "The fillings of the 5f orbitals in these states weren't compared, so some of the difference between them may not be a coupling of the spins.", "In our tests r²SCAN made most magnetic metals' net moments too large, a few by over half. A weak moment can be several times too large, and even a large one may not be real.", "DFT can miss strong correlation in the 5f bands of americium, so the real states at the Fermi level may be quite different."], "caution": "Some of these results are doubtful; see the notes after them.", "structure": {"cell": {"a": 12.027, "b": 4.026, "c": 9.255, "beta": 91.71}, "sites": [["Mn", "2a", 0, 0, 0], ["Mn", "2d", 0, 0.5, 0.5], ["Am", "4i", 0.2235, 0, 0.3381], ["O", "4i", 0.3387, 0, 0.55], ["Te", "4i", 0.056, 0, 0.7101], ["Te", "4i", 0.3528, 0, 0.9512]], "relaxed_in": "r²SCAN", "starting_structure": "a guess, made by putting other elements into another crystal's structure, with its cell estimated from like compounds, by learned potentials and a fit to DFT's volumes"}, "values": {"magnetic_order": "ferromagnetic", "kind_of_order_is_decided_in_this_method": true, "net_moment_μB_per_formula_unit": 10.1, "magnetisation_T": 1.05, "site_moments_μB": {"Mn1": 3.81, "Mn2": 3.61, "Am": 5.71, "O": -0.07, "Te1": -0.1, "Te2": -0.19}, "spin_polarisation_at_fermi_level_percent": 92, "with_spin_orbit": {"sizes_of_spin_moments_μB": {"Mn": {"from": 3.64, "to": 3.83}, "Am": 5.49, "Te": 0.13}, "net_spin_moment_μB_per_formula_unit": 9.98}, "without_it_on_the_same_k_points": {"sizes_of_spin_moments_μB": {"Mn": {"from": 3.61, "to": 3.81}, "Am": 5.71, "Te": 0.15}, "net_spin_moment_μB_per_formula_unit": 10.1}, "list_of_orders": [{"order": "parallel spins", "energy_meV_per_magnetic_atom": 0}, {"order": "spins opposed in none of the Am–Mn2 pairs at 3.61 Å, 1/4 of the Am–Am pairs at 3.65 Å, none of the Am–Mn1 pairs at 4.06 Å, half at 5.72 Å, 1/4 of the Am–Am pairs at 6.34 Å and half of the Am–Mn1 pairs at 6.76 Å", "energy_meV_per_magnetic_atom": 52}, {"order": "spins opposed in all of the Am–Mn2 pairs at 3.61 Å, none of the Am–Am pairs at 3.65 Å, none of the Am–Mn1 pairs at 4.06 Å, none at 5.72 Å, none of the Am–Am pairs at 6.34 Å and none of the Am–Mn1 pairs at 6.76 Å", "energy_meV_per_magnetic_atom": 56}, {"order": "Am opposed to Mn (spins opposed in all of the Am–Mn2 pairs at 3.61 Å, none of the Am–Am pairs at 3.65 Å, all of the Am–Mn1 pairs at 4.06 Å, all at 5.72 Å, none of the Am–Am pairs at 6.34 Å and all of the Am–Mn1 pairs at 6.76 Å)", "energy_meV_per_magnetic_atom": 56}, {"order": "spins opposed in none of the Am–Mn2 pairs at 3.61 Å, all of the Am–Am pairs at 3.65 Å, all of the Am–Mn1 pairs at 4.06 Å, all at 5.72 Å, all of the Am–Am pairs at 6.34 Å and all of the Am–Mn1 pairs at 6.76 Å", "energy_meV_per_magnetic_atom": 56}]}, "ground_state": {"method": "r²SCAN", "program": "dft", "energy_above_hull_meV_per_atom": 55}, "notes_on_the_results": {"notes": ["By their coarse meshes of k-points, the list's energies can be several meV off.", "The pairs that Te bridges at over 140° are Am–Te–Am at 6.34 Å (140°); and Am–Te–Mn at 6.76 Å (164°).", "This is the lowest state found from 13 collinear starts. The list's distances and energies, per Mn or Am atom, are from rougher runs with fewer k-points, on the structure relaxed from parallel spins. With the two compared states relaxed and with the full k-points, the best other state (spins opposed in all of the Am–Mn2 pairs at 3.61 Å, none of Am–Am at 3.65 Å, none of Am–Mn1 at 4.06 Å, none at 5.72 Å, none of Am–Am at 6.34 Å and none of Am–Mn1 at 6.76 Å) lies 36 meV per Mn or Am atom higher. The list leaves out further states, from +61 up.", "The best other state, which lay at +56 meV per Mn or Am atom in the rougher runs, has relaxed into a structure that differs from the ground state's by a strain of up to 2.0% and shifts of up to 0.11 Å. A start with parallel spins that is relaxed from there reaches no clearly lower form.", "Spin–orbit coupling takes the ground state's density of states at the Fermi level from 0.71 to 0.93 per eV per atom. So large a change may come from a sharp peak, and is then unreliable."]}}